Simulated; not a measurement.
{"formula": "Ca6Ni2Ag", "space_group": "Immm", "property": "orbital make-up of the electronic states", "method": {"name": "r²SCAN, with Löwdin's projections of the states", "program": "our DFT code", "known_error": "In our tests on 61 crystals, our DFT code and VASP agreed within 0.05 eV on a centre and 1 point on a share nine times in ten, but another choice of orbitals often changes a share by 10 to 60% of itself, and typically moves a centre by 0.1 eV, or by 0.3 for an early metal's d and 0.7 for a metal's p."}, "notes": ["Our DFT code projects the states on free atoms' orbitals, made orthogonal by Löwdin's method, and our own script averages over energy, so counts and shares are approximate.", "A shell's centre is the mean energy of the middle 80% of its filled states, over all its element's atoms, and its marks are the means around their 10% and 90% points. Its count includes its share of the bonds, so a formally empty shell has one too.", "Energies are from the Fermi level, and states are counted down to −12 eV. A shell may have gaps between its marks, so its centre is a mean and needn't be a level. Weight in a distant band can pull a mark far out, and the centre too.", "Densities of states are of both spins, and are converged to about 5%, except beside narrow peaks and in dips. Those at the Fermi level are averaged over about 0.1 eV, so beside a steep edge they take in its tail.", "The rest of the states lies in shells that aren't named, such as most elements' outer s, or in no orbital, as between the atoms. Most metals' empty p shells aren't projected on, so their neighbours' counts and shares take in part of that weight.", "The empty d shell of Ca is projected on for the shares, and not for the counts.", "The d shell of Ca is wide enough to take in part of the neighbours' states, so its weight at the Fermi level can be too high."], "structure": {"cell": {"a": 9.725, "b": 9.97, "c": 10.468}, "sites": [["Ca", "8l", 0, 0.2977, 0.2224], ["Ca", "8m", 0.1933, 0, 0.1764], ["Ca", "8n", 0.2927, 0.3189, 0], ["Ni", "4g", 0, 0.1168, 0], ["Ni", "4i", 0, 0, 0.3908], ["Ag", "2b", 0, 0.5, 0.5], ["Ag", "2d", 0.5, 0, 0.5]], "relaxed_in": "r²SCAN", "starting_structure": "a calculated one from the Alexandria database"}, "values": {"filled_shells": {"Ni 3d": {"electrons_per_atom": 9.2, "centre_eV": -1.47, "lower_mark_eV": -2.1, "upper_mark_eV": -0.8}, "Ag 4d": {"electrons_per_atom": 9.9, "centre_eV": -4.77, "lower_mark_eV": -5.0, "upper_mark_eV": -4.6}}, "states_at_the_fermi_level_per_eV_per_atom": 0.67, "mean_states_per_eV_per_atom_in_ranges_from_the_fermi_level": {"−1.5 to 0 eV": 1.16, "−0.3 to 0 eV": 0.68, "0 to 0.3 eV": 0.66, "0 to 1.5 eV": 0.82}, "shares_at_the_fermi_level_percent": {"Ca 3d": 52, "Ni 3d": 12, "the rest": 36}, "states_at_the_fermi_level_per_eV_per_atom_of_its_element": {"Ca 3d": 0.52, "Ni 3d": 0.36, "Ag 4d": 0.029}}, "ground_state": {"method": "r²SCAN", "program": "our DFT code", "energy_above_hull_meV_per_atom": 54, "magnetic_order": "none"}, "notes_on_the_results": {"notes": ["Within 1.5 eV of the Fermi level the density of states, per eV and atom and averaged over about 0.1 eV, is highest (2.26) at −1.30 eV. It stays above half of that from −2.23 to −0.78 eV, which reaches beyond those 1.5 eV. Within 1.5 eV of the Fermi level it is lowest (0.53) at +1.30 eV."]}, "run_times": {"this_property": ["Our DFT code, r²SCAN single point with density of states, 2 runs (18 atoms, 5×5×5 k-mesh, 10×10×10 k-mesh for the density of states): 2.4 to 2.6 min each on 16 vCPUs (Intel Xeon).", "Of these, the runs added for the analysis of the shells (methods run: r²SCAN) used 42 vCPU-minutes.", "Of these, the runs added for the analysis of the Fermi level (methods run: r²SCAN) used 38 vCPU-minutes.", "A calculation may also rest on runs that weren't added for it."]}}